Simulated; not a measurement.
{"formula": "CeWO4Cl", "space_group": "Pc", "property": "a calculation that gave no result", "of": "relaxed structure and ground state", "method": {"name": "rev-vdW-DF2", "program": "VASP 6.6.1", "in_general": "The crystal is relaxed with density functional theory in VASP, a plane-wave PAW code, using rev-vdW-DF2, a nonlocal van der Waals functional, with spin. DFT starts from a learned potential's guess (PET-MAD or PET-OMat) where that lies near the starting structure, and from the starting structure too where the guess goes far. A few collinear magnetic orders are tried wherever a moment survives, and the relaxation keeps the starting symmetry unless such an order lowers it. All this is at 0 K, for perfectly ordered crystals, without zero-point energy, spin–orbit coupling or a Hubbard U. VASP gives the energies, forces and stresses, and our own optimiser moves the atoms and the cell, with the stress corrected for the finite cutoff."}, "notes": ["Its times may leave out other runs that it had begun."], "structure": {"relaxed_in": null, "starting_structure": "a measured one from the Crystallography Open Database", "before_relaxation": {"space_group": "Pc", "cell": {"a": 19.606, "b": 5.895, "c": 7.801, "beta": 101.47}, "sites": [["Ce", "2a", 0, 0.0523, 0], ["Ce", "2a", 0.2076, 0.447, 0.8499], ["Ce", "2a", 0.5, 0.0542, 0.7458], ["Ce", "2a", 0.7077, 0.4475, 0.1028], ["W", "2a", 0.2817, 0.0029, 0.1087], ["W", "2a", 0.4254, 0.4984, 0.9294], ["W", "2a", 0.7819, 0.0014, 0.9141], ["W", "2a", 0.9262, 0.497, 0.7389], ["O", "2a", 0.2398, 0.276, 0.586], ["O", "2a", 0.2408, 0.2702, 0.1498], ["O", "2a", 0.2746, 0.0764, 0.8788], ["O", "2a", 0.335, 0.494, 0.9282], ["O", "2a", 0.3714, 0.008, 0.673], ["O", "2a", 0.4269, 0.4361, 0.705], ["O", "2a", 0.47, 0.243, 0.0193], ["O", "2a", 0.4741, 0.2338, 0.4542], ["O", "2a", 0.7403, 0.2711, 0.8424], ["O", "2a", 0.7413, 0.2776, 0.3952], ["O", "2a", 0.7705, 0.0649, 0.1379], ["O", "2a", 0.834, 0.487, 0.669], ["O", "2a", 0.8715, 0.028, 0.4291], ["O", "2a", 0.9343, 0.4565, 0.9679], ["O", "2a", 0.9731, 0.239, 0.2623], ["O", "2a", 0.9741, 0.2463, 0.7056], ["Cl", "2a", 0.0917, 0.4903, 0.0445], ["Cl", "2a", 0.1145, 0.0108, 0.8077], ["Cl", "2a", 0.5919, 0.4882, 0.7957], ["Cl", "2a", 0.615, 0.0153, 0.0579]]}}, "notes_on_the_results": {"notes": ["It was stopped before it finished."]}, "run_times": {"this_calculation": ["The learned potential PET-MAD, first guess at the structure, which DFT may not use (56 atoms): 25 s on 4 vCPUs (AMD EPYC).", "VASP, rev-vdW-DF2 single point, 2 runs (56 atoms, 9 k-points, spin-polarised, light settings): 2.8 to 3.6 h each on 32 vCPUs (AMD EPYC).", "The learned potential PET-OMat, finite-difference Hessian to precondition DFT's relaxation, 2 runs (56 atoms): 30 to 37 s each on 4 vCPUs (AMD EPYC).", "VASP, rev-vdW-DF2 relaxation, unfinished, 2 runs (56 atoms, spin-polarised): 5.0 h (32 k-points) and 10 h (9 k-points) on 32 vCPUs (AMD EPYC).", "Together these used 685 vCPU-hours."]}}